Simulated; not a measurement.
{"formula": "K3TlCu2F9", "space_group": "C2", "property": "relaxed structure and formation energy", "method": {"name": "r²SCAN+U (U = 3 eV on Cu)", "program": "dft", "known_error": "On oxides, oxysalts and halides of mono- and divalent Cu in our tests, each left out of the fit of its elements' energies, it missed measured formation enthalpies by 0.02 eV per atom on average. Its competing phases and elements may have used any of our builds. Put on one zero, their energies agreed within 0.13 meV per atom in nine of ten, but about one magnetic run in fifty ended in another state."}, "notes": ["A learned potential took the relaxation's first steps, and DFT finished it. No distortion of lower symmetry was looked for, except any that an order of spins or orbitals brings, so the crystal may be unstable against one.", "The values with spin–orbit coupling rest on a further run, with no atom moved and the spins started along c. All the others leave it out.", "The hull is built from a list of measured and predicted phases of these elements, in the same method. Most of those were relaxed by a learned potential and then loosely by DFT, which in a few left the potential's cell as it was.", "The energies of the metals with a U, and of O₂, F₂ and Cl₂, each have a shift that is fitted to measured formation enthalpies.", "A label such as K1 counts that element's sites, in the structure's order.", "The formation energy is relative to bcc K, hcp Tl, Cu's fitted energy and F₂'s fitted energy.", "Our list of phases has no other structure of this formula, so none was compared.", "Its gap is called direct or indirect in the zone of the magnetic cell, which is twice as large as the crystal's primitive cell and folds its bands.", "In our tests on five chlorides and bromides, the gap in r²SCAN with a U was up to 1.5 eV too narrow. We have tested no fluoride, whose gap may be several eV too narrow.", "r²SCAN+U can choose the wrong magnetic order, or give one to a crystal that really has none.", "Where Cu is beyond divalent, the gap and the moments can be false: r²SCAN with a U gave both to LaCuO₃, whose films are paramagnetic metals (Wang et al., arXiv:2504.07369, 2025).", "With a U, an order of the d orbitals can distort a crystal far more than it really does."], "caution": "Some of these results are doubtful; see the notes after them.", "structure": {"cell": {"a": 9.968, "b": 5.971, "c": 7.626, "beta": 91.75}, "sites": [["K", "2a", 0, 0, 0], ["K", "4c", 0.1645, 0.4896, 0.7028], ["Tl", "2b", 0, 0.9849, 0.5], ["Cu", "4c", 0.1661, 0.4959, 0.1531], ["F", "2a", 0, 0.4654, 0], ["F", "4c", 0.0829, 0.7296, 0.2794], ["F", "4c", 0.107, 0.2575, 0.3527], ["F", "4c", 0.1663, 0.0408, 0.7131], ["F", "4c", 0.2494, 0.2662, 0.0241]], "relaxed_in": "r²SCAN+U (U = 3 eV on Cu)", "before_relaxation": {"source": "a calculated one from the Alexandria database", "space_group": "P-3m1", "cell": {"a": 5.981, "c": 7.541}, "sites": [["K", "1a", 0, 0, 0], ["K", "2d", "1/3", "2/3", 0.3005], ["Tl", "1b", 0, 0, 0.5], ["Cu", "2d", "1/3", "2/3", 0.8481], ["F", "3e", 0.5, 0, 0], ["F", "6i", 0.1743, 0.8257, 0.6868]]}}, "values": {"formation_energy_eV_per_atom": -2.352, "energy_above_hull_meV_per_atom": 81, "band_gap_eV": 0.22, "gap_is_direct": false, "least_direct_gap_eV": 0.63, "density_g_per_cm3": 4.54, "volume_Å3_per_atom": 15.12, "magnetic_order": "antiferromagnetic", "kind_of_order_is_decided_in_this_method": true, "net_moment_μB_per_formula_unit": 0.0, "formation_energy_with_spin_orbit_eV_per_atom": -2.342, "band_gap_with_spin_orbit_eV": 0.23, "dimensions_of_bonding": 3, "is_polar": true, "nearest_neighbours_Å": {"Cu–F": 1.89, "Tl–F": 2.26, "K–F": 2.68}, "neighbours": {"K1": "12 F at 2.78 to 3.25 Å [KF₁₂ cuboctahedron]", "K2": "10 F at 2.68 to 3.29 Å [2 more F at 3.60 to 3.65 Å]", "Tl": "6 F (2 at 2.26, 2 at 2.31 and 2 at 2.43 Å) [TlF₆ octahedron, angles 82 to 109°]", "Cu": "6 F at 1.89 to 2.28 Å [CuF₆ octahedron, uneven bonds, angles 83 to 96°]", "F1": "2 Cu at 2.00 Å (170° apart) and 4 K (1 at 2.78, 2 at 2.84 and 1 at 3.19 Å)", "F2": "1 Cu at 1.90 Å, 1 Tl at 2.43 Å (Cu–F–Tl 167°) and 3 K (1 at 2.78, 1 at 2.86 and 1 at 2.96 Å)", "F3": "1 Cu at 2.18 Å, 1 Tl at 2.26 Å (Cu–F–Tl 163°) and 4 K at 2.83 to 3.25 Å", "F4": "1 Cu at 1.95 Å, 1 Tl at 2.31 Å (Cu–F–Tl 159°) and 3 K (1 at 2.68, 1 at 2.80 and 1 at 3.29 Å)", "F5": "2 Cu at 1.89 and 2.28 Å (174° apart) and 4 K at 2.77 to 2.95 Å"}, "shortest_distances_of_other_pairs_Å": {"K–Cu": 3.43, "K–Tl": 3.7, "K–K": 3.98, "Cu–Cu": 3.99}, "lowest_mixture_of_other_formulas": [{"formula": "KCuF3", "space_group": "I4/mcm", "share_of_atoms": 0.667, "formation_energy_eV_per_atom": -2.417, "structure_is_from": "the Materials Project"}, {"formula": "K2TlF5", "space_group": "Pnma", "share_of_atoms": 0.267, "formation_energy_eV_per_atom": -2.609, "structure_is_from": "Alexandria"}, {"formula": "TlF", "space_group": "Pbcm", "share_of_atoms": 0.067, "formation_energy_eV_per_atom": -1.893, "structure_is_from": "the Materials Project"}], "energy_above_that_mixture_meV_per_atom": 81}, "notes_on_the_results": {"notes": ["The crystal's relaxation began in space group P-3m1 with 15 atoms in the primitive cell, and didn't keep that symmetry.", "Through its 6 F, Tl shares corners with 6 Cu. Through its 6 F, Cu shares corners with 3 Tl and 3 Cu (Cu–F–Cu 170 to 174°). That count leaves out K.", "Occupations of the d shells' natural orbitals, out of 1 for each spin, with U = 3 eV on Cu: Cu, majority 1.00 × 3, 0.99, 0.98 and minority 1.00 × 3, 0.99, 0.26.", "The electrons with a U may settle in several states, and this is the lowest that a search found in this cell. The orbitals with a U have less symmetry than the starting structure, and the atoms were free to follow."]}, "run_times": {"relaxation_and_ground_state": ["The learned potential PET-MAD, first guess at the structure, which DFT may not use (15 atoms): 9 s on 4 vCPUs (Intel Xeon).", "r²SCAN+U single point (15 atoms, 48 k-points, spin-polarised): 40 s on 4 vCPUs (Intel Xeon).", "r²SCAN+U search for the lowest filling of the orbitals, 3 runs (spin-polarised, light settings): from 43 s to 9.7 min (both of those: 15 atoms, 18 k-points) on 4 vCPUs (Intel Xeon), summing to 11 min.", "r²SCAN+U single point, 10 runs: from 30 s to 68 s (both of those: 15 atoms, 48 k-points, spin-polarised) on 4 vCPUs, summing to 7.7 min.", "r²SCAN+U single point, 16 runs (spin-polarised): from 22 s (15 atoms, 144 k-points, light settings) to 5.8 min (30 atoms, 240 k-points) on 16 vCPUs, summing to 20 min.", "r²SCAN+U relaxation, 3 runs (spin-polarised): from 70 s (15 atoms, 180 k-points, 9 steps) to 5.4 min (15 atoms, 240 k-points, 17 steps) on 16 vCPUs (Intel Xeon), summing to 8.7 min.", "r²SCAN+U single point with band energies, 3 runs (30 atoms, spin-polarised): from 32 s (32 k-points, bands at 12 k-points) to 2.8 min (240 k-points, bands at 105 k-points) on 16 vCPUs (Intel Xeon), summing to 5.8 min.", "r²SCAN+U+SOC single point with band energies (30 atoms, 32 k-points, bands at 12 k-points): 91 s on 16 vCPUs (Intel Xeon).", "Together these used 11 vCPU-hours."]}}